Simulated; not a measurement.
{"formula": "RbKTlCl3", "space_group": "P2_1/m", "property": "band gap", "method": {"name": "HSE06, without phonons or spin–orbit coupling, but for the values that name the coupling", "program": "dft"}, "notes": ["HSE06's band edges were sought on its k-mesh, at points where the ground state's bands lie at or near their edges, and where its own levels pointed to a narrower gap. So a place that symmetry doesn't fix is usually taken from those bands, and is only rough.", "The change that spin–orbit coupling makes to the gap is from HSE06 made self-consistent with it.", "In our tests on five halides of Tl or Pb, HSE06's gap with the coupling was 0.4 to 1.0 eV narrower than the measured one.", "Coordinates of k are in the reciprocal axes of the conventional cell."], "structure": {"cell": {"a": 7.895, "b": 4.274, "c": 11.753, "beta": 103.27}, "sites": [["Rb", "2e", 0.1553, 0.25, 0.2004], ["K", "2e", 0.7327, 0.25, 0.4488], ["Tl", "2e", 0.3661, 0.25, 0.8661], ["Cl", "2e", 0.0555, 0.25, 0.6626], ["Cl", "2e", 0.5499, 0.25, 0.6553], ["Cl", "2e", 0.7859, 0.25, 0.0036]], "relaxed_in": "r²SCAN+rVV10", "starting_structure": "a calculated one from the Alexandria database"}, "values": {"band_gap_eV": 4.04, "gap_type": "indirect", "valence_top_at": "zone-boundary point k = (0.5, 0, −0.5)", "conduction_bottom_at": "near k = (0.5, 0.46, −0.45)", "least_direct_gap_eV": 4.17, "least_direct_gap_at": "near k = (0.2, 0.44, −0.45)", "band_gap_with_spin_orbit_eV": 3.89, "least_direct_gap_with_spin_orbit_eV": 4.01}, "ground_state": {"method": "r²SCAN+rVV10", "program": "dft", "energy_above_hull_meV_per_atom": 43, "band_gap_eV": 3.39, "band_gap_with_spin_orbit_eV": 3.24, "magnetic_order": "none"}, "notes_on_the_results": {"on_the_method": {"known_error": "In our tests on ten ionic halides to which it gave 4 to 6 eV, HSE06 was 1.1 to 2.6 eV narrower than the measured band gap."}}, "run_times": {"this_property": ["HSE06 single point with band energies, 2 runs (12 atoms): 11 s (18 k-points, bands at 10 k-points) and 17 s (12 k-points, bands at 3 k-points) on 16 vCPUs.", "HSE06+SOC single point with band energies (12 atoms, 12 k-points, bands at 3 k-points): 1.8 min on 16 vCPUs (Intel Xeon).", "Together these used 37 vCPU-minutes."]}}